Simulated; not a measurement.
{"formula": "USn2F8", "space_group": "C2/m", "property": "magnetic ground state among collinear orders", "method": {"name": "r²SCAN+rVV10", "program": "dft", "known_error": "On compounds of Ce, Yb and the actinides in our tests, it told rightly whether a magnet has a net moment or is an antiferromagnet in 29 of 41, and gave moments to 30 of 43 that have no magnetic order. Its competing phases and elements may have used any of our builds. Put on one zero, their energies agreed within 0.13 meV per atom in nine of ten, but about one magnetic run in fifty ended in another state."}, "notes": ["The moments are spins alone, and a site's is that within a sphere whose radius is about 0.4 of its atom's shortest bond.", "The values with spin–orbit coupling rest on a further run, with no atom moved and the spins started along c. All the others leave it out. A small change in an actinide's spin doesn't show that the coupling matters little.", "A partly filled 5f shell has several states in r²SCAN, and a calculation can end in one that is up to 0.1 eV per atom above the lowest, with another gap and another ranking of the magnetic orders. In our tests against measurement, r²SCAN bound uranium's fluorides and chlorides too strongly, by 0.06 to 0.24 eV per atom, and most at its highest valences.", "The moments on uranium are the spins alone, without the orbital moment, which opposes the spin and is usually as large or larger. The real moments on uranium, and their order, may be quite different, or they may vanish.", "r²SCAN puts the filled 5f levels of uranium too high and the empty ones too low, so the real gap may be much wider than r²SCAN's, as it was by 1.5 to 2 eV in our tests of three dioxides.", "With spin–orbit coupling a gap in r²SCAN+rVV10 is usually too narrow, so it needn't be nearer the real one than the gap without."], "caution": "Some of these results are doubtful; see the notes after them.", "structure": {"cell": {"a": 14.686, "b": 4.063, "c": 5.745, "beta": 113.03}, "sites": [["U", "2a", 0, 0, 0], ["Sn", "4i", 0.3239, 0, 0.3533], ["F", "4i", 0.0983, 0, 0.4226], ["F", "4i", 0.1406, 0, 0.963], ["F", "4i", 0.2883, 0, 0.6773], ["F", "4i", 0.5028, 0, 0.7883]], "relaxed_in": "r²SCAN+rVV10", "starting_structure": "a calculated one from the Alexandria database"}, "values": {"magnetic_order": "ferromagnetic", "kind_of_order_is_decided_in_this_method": false, "net_moment_μB_per_formula_unit": 2.0, "magnetisation_T": 0.15, "site_moments_μB": {"U": 1.65}, "with_spin_orbit": {"sizes_of_spin_moments_μB": {"U": 1.57}, "net_spin_moment_μB_per_formula_unit": 1.92}, "without_it_on_the_same_k_points": {"sizes_of_spin_moments_μB": {"U": 1.65}, "net_spin_moment_μB_per_formula_unit": 2.0}, "list_of_orders": [{"order": "parallel spins", "energy_meV_per_magnetic_atom": 0}, {"order": "spins opposed in none of the U–U pairs at 4.06 Å, all at 5.75 Å and none at 7.62 Å", "energy_meV_per_magnetic_atom": 0.0}, {"order": "spins opposed in none of the U–U pairs at 4.06 Å, all at 5.75 Å and all at 7.62 Å", "energy_meV_per_magnetic_atom": 0.0}, {"order": "spins opposed in none of the U–U pairs at 4.06 Å, none at 5.75 Å and all at 7.62 Å", "energy_meV_per_magnetic_atom": 0.0}, {"order": "spins opposed in all of the U–U pairs at 4.06 Å, all at 5.75 Å and half at 7.62 Å", "energy_meV_per_magnetic_atom": 0.7}]}, "ground_state": {"method": "r²SCAN+rVV10", "program": "dft", "energy_above_hull_meV_per_atom": 23}, "notes_on_the_results": {"notes": ["By their coarse meshes of k-points, the list's energies can be several meV off.", "The lowest orders that were compared lie within 1 meV per magnetic atom of each other, so in this method the crystal would order only below about 10 K, if at all, unless other pairs of spins couple more strongly.", "Started from a learned potential's guess instead, DFT relaxes the crystal into another form, with space group P-1 and 14.71 Å³ per atom, which is 8 meV per atom lower, and which the energy above the hull doesn't count. That form is ferromagnetic, with moments of up to 1.65 μB within atomic spheres.", "The magnetic order is undecided, since the lowest states are too close to rank with confidence. One of them has opposed spins and no net moment, and the values are for another.", "This is the lowest state found from seven collinear starts. The list's distances and energies, per U, are from rougher runs with fewer k-points, on the structure relaxed from parallel spins. With the full k-points, and relaxed only where that promised a gain, the best other state lies within 0.1 meV per U of it. In the rougher runs, an opposed order at +0.8 meV per U has a gap in r²SCAN+rVV10 that is 0.12 eV wider than parallel spins'. The list leaves out further states, from +0.8 up."]}}